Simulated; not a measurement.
{"formula": "Cs2ZnCoO4", "space_group": "Fddd", "property": "effective masses", "method": {"name": "r²SCAN+U without spin–orbit coupling or phonons, as the bare bands' conductivity masses, averaged over each edge's carriers at 300 K", "program": "The DFT code and BoltzTraP2 26.3.1"}, "notes": ["A carrier's mass is the harmonic mean over directions.", "The distance to the next band is the least at one k-point, among the states within 0.1 eV of the edge.", "The masses are averaged over magnetic domains.", "The moments are held in their order, which a real crystal may have lost at 300 K. Another order, even of nearly the same energy, can halve or double a heavy mass.", "Values are capped at 50 mₑ. A heavier mass is only rough, and the interpolation's noise can make it far too light.", "These masses can depend strongly on the U, and with the same U two codes differed by a quarter in one of our tests. Real carriers in such a crystal may hop as small polarons, which are left out.", "The remaining notes are on the crystal's structure and ground state.", "In our tests on oxides, the gap in r²SCAN with a U missed measured ones by 0.5 eV on average, and was about as often too wide as too narrow.", "r²SCAN+U can choose the wrong magnetic order, or give one to a crystal that really has none."], "caution": "Some of these results are doubtful; see the notes after them.", "structure": {"origin_choice": 2, "cell": {"a": 5.029, "b": 12.273, "c": 21.525}, "sites": [["Cs", "16g", 0.125, 0.125, 0.2988], ["Zn", "8a", 0.125, 0.125, 0.125], ["Co", "8b", 0.125, 0.125, 0.625], ["O", "32h", 0.1037, 0.2917, 0.8303]], "relaxed_in": "r²SCAN+U (U = 2.3 eV on Co)", "starting_structure": "a calculated one from the Alexandria database"}, "values": {"electron_mass_mₑ": 26, "electron_masses_by_direction_mₑ": {"along c": 17, "along a": 25, "along b": "over 50"}, "electron_density_of_states_mass_mₑ": 11, "effective_density_of_conduction_states_at_300_K_per_cm3": 9.6e+20, "distance_to_the_next_conduction_band_of_its_spin_eV": 0.0, "hole_mass_mₑ": 7.7, "hole_masses_by_direction_mₑ": {"along a": 4.0, "along c": 9.6, "along b": 26}, "hole_density_of_states_mass_mₑ": 8.3, "effective_density_of_valence_states_at_300_K_per_cm3": 6e+20, "distance_to_the_next_valence_band_of_its_spin_eV": 0.01}, "ground_state": {"method": "r²SCAN+U", "program": "dft", "energy_above_hull_meV_per_atom": 114, "magnetic_order": "antiferromagnetic", "kind_of_order_is_decided_in_this_method": false}, "notes_on_the_results": {"notes": ["Electrons: 17.2 mₑ along c, 25.0 along a and 56 along b, with a harmonic mean of 25.9. Their density-of-states mass, with all bands and valleys, is 11.4 mₑ. At the edge's own wavevector, the next band of its spin lies 0.11 eV higher. Among the states within 0.1 eV of the edge, that vertical distance falls to zero.", "The gap of these bands, 1.71 eV, is well under HSE06's, 3.00, but HSE06 can overstate the gaps of such compounds, so either may be the nearer.", "The magnetic cell is twice as large as the crystal's primitive cell. That folds the bands, so the next band can be the same one, brought from another wavevector."], "on_the_method": {"known_error": "We have no test on magnets or on bands as narrow as its electrons' and holes', whose masses depend strongly on the functional and the U, and whose real carriers often hop as small polarons."}}, "run_times": {"this_property": ["r²SCAN+U single point with band energies, 6 runs (32 atoms, 80 k-points, spin-polarised): from 72 s (bands at 1 k-point) to 11 min (bands at 302 k-points) on 16 vCPUs (Intel Xeon), summing to 36 min.", "BoltzTraP2, band interpolation and Boltzmann transport (32 atoms, 32 bands, 340 irreducible k-points): 10 s on 4 vCPUs (Intel Xeon).", "Together these used 9.7 vCPU-hours."]}}